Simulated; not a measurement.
{"formula": "La4FeAu", "space_group": "C2/c", "property": "Bader charges", "method": {"name": "r²SCAN, with Bader's analysis of the density", "program": "our DFT code", "known_error": "In our tests on over 100 crystals, our DFT code's and VASP's mean charges of an element differed by 0.01 e in the median, and by about 0.3 e at most, in perchlorates, where our DFT code's match a calculation with all the electrons."}, "notes": ["Sites are numbered by element in the order of the structure's list, and are given only where an element's atoms differ by 0.05 e or more.", "A Bader charge is not an oxidation state: in a salt it's usually smaller, and in an alloy it also counts how the atoms share the space.", "Our own script averages the atoms' charges, and gives any maximum of the density on a bond between two like atoms of a non-metal or metalloid to those atoms.", "Electrons between the atoms, as in an electride, count as an atom's unless the density has a maximum there.", "The values leave out spin–orbit coupling.", "The remaining notes are on the crystal's structure and ground state.", "r²SCAN puts the magnetic metals Cr, Fe and Co too low in energy beside many of their compounds, so one that has been made can seem unstable, most of all where that element is among its competing phases.", "r²SCAN can give a metal moments that are too large, or that the real one lacks, and can choose the wrong order."], "structure": {"cell": {"a": 8.688, "b": 12.964, "c": 6.583, "beta": 104.92}, "sites": [["La", "8f", 0.1016, 0.1711, 0.0359], ["La", "8f", 0.202, 0.4227, 0.4218], ["Fe", "4e", 0, 0.9988, 0.25], ["Au", "4e", 0, 0.6276, 0.25]], "relaxed_in": "r²SCAN", "starting_structure": "a calculated one from the Alexandria database"}, "values": {"mean_charges_e": {"La": 0.83, "Fe": -1.39, "Au": -1.92}, "charges_of_unlike_sites_e": {"La1": 0.7, "La2": 0.95}, "mean_basin_volumes_Å3": {"La": 29.3, "Fe": 24.0, "Au": 37.8}}, "ground_state": {"method": "r²SCAN", "program": "our DFT code", "energy_above_hull_meV_per_atom": 101, "magnetic_order": "ferromagnetic"}, "run_times": {"this_property": ["Our DFT code, r²SCAN single point with Bader charges (12 atoms, 320 k-points, spin-polarised): 2.8 min on 16 vCPUs (AMD EPYC)."]}}